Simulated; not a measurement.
{"formula": "TeO3", "space_group": "Pnna", "property": "quasiparticle band gap", "method": {"name": "G₀W₀ from r²SCAN, without phonons or spin–orbit coupling, but for the values that name the coupling", "program": "dft", "known_error": "In our tests on 25 oxides such as SnO₂, CaO and LaAlO₃, G₀W₀ from r²SCAN missed 12 measured band gaps by 0.4 eV on average, either way, and lay 0.3 above 13 edges of absorption."}, "notes": ["For the gap with spin–orbit coupling, each band edge is moved as the coupling moves it in r²SCAN.", "Excitons absorb light below this gap: by some tens of meV in a covalent semiconductor, by up to several tenths of an eV in an oxide, and by 1 to 4 eV where molecular ions or separate groups, such as NO₂⁻ or VO₄³⁻, hold them.", "The DFT code gives the quasiparticle levels, and our own scripts extrapolate them in plane waves and k-points and interpolate them onto a denser mesh of k-points.", "Coordinates of k are in the reciprocal axes of the conventional cell."], "caution": "Some of these results are doubtful; see the notes after them.", "structure": {"cell": {"a": 5.141, "b": 4.819, "c": 8.363}, "sites": [["Te", "4c", 0.25, 0, 0.0925], ["O", "4d", 0.1136, 0.25, 0.25], ["O", "8e", 0.065, 0.2133, 0.9266]], "relaxed_in": "r²SCAN", "starting_structure": "a calculated one from the Alexandria database"}, "values": {"band_gap_eV": 4.0, "gap_type": "direct, or nearly so", "valence_top_at": "Γ", "conduction_bottom_at": "Γ", "least_direct_gap_eV": 4.0, "numerical_error_eV": 0.07, "quasiparticle_weight_at_valence_top": 0.76, "quasiparticle_weight_at_conduction_bottom": 0.81, "gap_between_the_same_states_in_r²SCAN_eV": 2.2, "gap_between_the_same_states_with_bare_exchange_eV": 11.5, "band_gap_with_spin_orbit_eV": 4.01, "least_direct_gap_with_spin_orbit_eV": 4.01}, "measured": ["Measured on TeO3 (VF3-type rhombohedral (phase I, beta-TeO3), R-3c): band gap 3.25 eV (powder).", "Measured on TeO3 (R-3c): band gap 3.1 eV (reanalysis of a published diffuse reflectance spectrum)."], "ground_state": {"method": "r²SCAN", "program": "dft", "energy_above_hull_meV_per_atom": 42, "band_gap_eV": 2.2, "band_gap_with_spin_orbit_eV": 2.21, "magnetic_order": "none"}, "notes_on_the_results": {"notes": ["Other k-points, in another valley or along a flat band, lie so near an edge in energy that whether the gap is direct is too close to tell. Taken at face value, the valence band is 0.05 eV lower at a point near k = (0.25, 0, 0) than at Γ.", "On 32 k-points, with the screening and the empty bands cut off at 100 eV, G₀W₀'s gap is an unconverged 3.80 eV. Extrapolating the mesh, from 16 and 32 points, changes that by 0.00 eV. Extrapolating the basis, by runs with harder PAW files and cutoffs of up to 260 eV on a coarser mesh, and by a remainder that is fitted to higher cutoffs in small cells, changes it by +0.20 eV. The numerical error is about ±0.07 eV, mostly from the basis.", "Spin–orbit coupling changes r²SCAN's gap by under 0.02 eV.", "The remaining notes are on the crystal's structure and ground state.", "The crystal lies 42 meV per atom above another structure of this formula, a measured one (COD 7035629) in space group R-3c."]}, "run_times": {"this_property": ["G₀W₀@r²SCAN quasiparticle energies with their ground state, 4 runs (16 atoms): from 20 s (4 k-points, 538 bands, 100 eV screening cutoff) to 82 s (4 k-points, 1,065 bands, 165 eV screening cutoff) on 4 vCPUs (Intel Xeon), summing to 3.5 min.", "G₀W₀@r²SCAN quasiparticle energies with their ground state, 2 runs (16 atoms): 13 s (32 k-points, 538 bands, 100 eV screening cutoff) and 2.1 min (4 k-points, 2,040 bands, 260 eV screening cutoff) on 16 vCPUs.", "r²SCAN single point with band energies (16 atoms, 48 k-points, bands at 7 k-points): 12 s on 4 vCPUs (Intel Xeon).", "r²SCAN+SOC single point with band energies (16 atoms, 48 k-points, with a search for the band edges over many further k-points): 16 s on 16 vCPUs (Intel Xeon).", "Together these used 56 vCPU-minutes."]}}